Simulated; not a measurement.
{"material": "amorphous Sn₆₈In₁₆Zn₁₆ oxide", "nominal_atomic_percent": {"In": 5.8, "O": 63.77, "Sn": 24.64, "Zn": 5.8}, "how_its_cells_were_made": "The learned potential PET-MAD-S 1.6 cooled 6 melts of about 102 atoms (starting temperature 3300 to 3700 K) at 73 to 81 K/ps, with its pressure corrected to DFT's, to 45% of their starting temperature, and then to 300 K in a few ps. VASP, in r²SCAN+rVV10 without spin, then relaxed each glass's atoms and volume at 0 K. Springs kept the hot anions from pairing. So fast a quench leaves more disorder than a real glass has, and the composition may really crystallise or unmix.", "cell": "Number 1 of 6. One cell's values scatter about the glass's.", "atoms_in_the_cell": {"In": 6, "O": 65, "Sn": 25, "Zn": 6}, "structure": {"method": "A learned potential's quench, last relaxed in r²SCAN+rVV10 by our DFT code.", "cubic_cell_side_angstrom": 10.904, "positions_angstrom": {"In": [[0.85, 9.2, 1.83], [2.44, 4.08, 8.57], [3.22, 3.36, 2.7], [9.76, 5.65, 7.44], [0.07, 10.62, 9.24], [4.64, 6.64, 9.02]], "O": [[2.3, 1.57, 2.28], [4.29, 8.48, 10.44], [8.75, 6.42, 9.43], [0.45, 6.9, 8.13], [1.36, 8.9, 10.11], [6.11, 8.48, 5.36], [1.96, 0.07, 8.36], [8.15, 4.91, 6.21], [0.19, 4.34, 8.54], [2.7, 5.5, 6.95], [10.89, 10.56, 3.27], [0.3, 1.92, 9.74], [0.39, 5.79, 0.06], [9.56, 5.33, 2.54], [3.25, 8.45, 5.38], [1.74, 0.8, 5.44], [1.84, 2.69, 7.12], [1.52, 4.66, 2.4], [4.56, 0.82, 5.59], [7.63, 3.24, 3.87], [2.79, 9.76, 2.77], [8.42, 7.39, 6.9], [9.64, 1.42, 4.73], [2.6, 6.24, 4.31], [2.98, 0.32, 0.09], [4.08, 4.91, 1.63], [9.24, 2.83, 7.44], [8.33, 7.1, 4.28], [9.14, 9.76, 4.97], [10.89, 7.56, 3.33], [3.02, 5.69, 9.8], [5.65, 5.62, 4.1], [4.98, 7.67, 2.38], [8.92, 0.43, 9.77], [5.37, 3.61, 5.85], [0.14, 6.25, 5.69], [10.26, 0.41, 7.3], [0.57, 8.88, 6.1], [4.09, 2.58, 8.22], [2.21, 7.42, 1.69], [10.11, 8.14, 0.79], [3.19, 8.06, 7.97], [5.61, 10.39, 1.41], [4.86, 1.96, 2.83], [8.29, 1.57, 1.74], [6.17, 4.78, 8.79], [1.96, 3.53, 10.83], [8.41, 9.48, 2.16], [0.12, 10.78, 0.59], [10.69, 3.81, 4.69], [7.37, 9.03, 10.39], [8.74, 3.75, 10.61], [6.94, 1.97, 9.07], [6.98, 4.37, 1.32], [10.61, 2.9, 1.34], [4.37, 10.43, 7.88], [5.18, 6.3, 6.58], [2.99, 3.54, 4.7], [7.34, 7.08, 1.55], [7.48, 10.16, 7.44], [5.95, 8.03, 8.22], [7.16, 1.96, 6.37], [5.78, 6.41, 10.83], [9.74, 8.92, 9.06], [6.99, 0.35, 4.09]], "Sn": [[2.32, 5.6, 0.78], [10.77, 3.88, 10.45], [0.03, 10.69, 5.38], [3.93, 0.31, 1.94], [8.85, 0.18, 3.25], [7.87, 8.48, 8.52], [3.16, 1.07, 7.0], [1.23, 1.55, 0.61], [8.32, 0.99, 7.89], [0.4, 5.57, 3.77], [5.95, 3.09, 7.74], [8.73, 3.52, 2.12], [3.28, 7.91, 3.39], [3.12, 9.73, 9.46], [1.75, 7.33, 6.62], [4.73, 8.79, 6.75], [6.95, 6.54, 5.58], [8.85, 3.14, 5.47], [10.82, 7.46, 9.93], [4.0, 5.11, 5.43], [7.38, 5.25, 10.34], [5.81, 5.81, 2.12], [5.91, 8.56, 0.72], [9.04, 7.49, 2.46], [5.89, 1.93, 4.61]], "Zn": [[7.92, 1.75, 10.76], [7.3, 9.96, 5.5], [9.82, 7.94, 5.4], [1.3, 2.7, 5.16], [8.96, 9.88, 0.3], [0.13, 2.3, 7.79]]}}, "density": {"method": "The volume that VASP's r²SCAN+rVV10 gave after the learned potential's quench.", "known_error": "It was 4% from the measured density (root mean square) in 45 oxide glasses and dense films.", "g_per_cm3": 6.52}, "thermal_conductivity": {"method": "Calculated by the harmonic theory of Allen and Feldman, in r²SCAN+rVV10 without spin, by our plane-wave PAW DFT code. That relaxed the cell's atoms again at its volume, to 0.003 eV/Å, and found its force constants by perturbation theory, at 500 eV and Γ. They were interpolated to 4×4×4 wavevectors, with the long-ranged forces of the Born charges. A mode's diffusivity sums its couplings to the others by the heat flux, and we gave that sum's delta function a Gaussian's standard deviation of 1 meV, which is four spacings of the lower half of the modes. The modes have Bose–Einstein statistics, and the structure is frozen at every temperature. Anharmonicity, the long free paths of sound waves, any electrons' heat and a film's interfaces are left out.", "known_error": "It usually reads low, and it failed its check on films. For about 55 bulk oxide glasses at room temperature, it gave a median 0.8 of the measured value, and 0.65 to 1.1 for eight in ten. About a quarter of those were measured as diffusivities, which we multiplied by our own heat capacities. For 19 oxide and nitride films the median was 0.8 too, but that range was 0.5 to 1.6, and it predicted the changes between one laboratory's films no better than assuming none. In–Zn and In–Ga–Zn oxides read 0.45 to 0.75, and no oxide of Hf or Zr could be checked. Other temperatures are nearly unchecked, and the cold values can be much lower still, as Si₃N₄'s was at 100 K.", "cautions": ["Some of these results are doubtful; see the notes after them."], "at_300_k_w_per_m_k": 0.808, "along_x_y_and_z_at_300_k_w_per_m_k": [0.83, 0.817, 0.776], "by_temperature_w_per_m_k": {"100 K": 0.434, "150 K": 0.582, "200 K": 0.685, "250 K": 0.757, "300 K": 0.808, "400 K": 0.869, "500 K": 0.903, "600 K": 0.923}, "notes_on_the_results": {"cautions": ["In this cell, the Bragg reflections are near or over our limit for a glass, so there may be some crystalline order."]}}, "dielectric_response": {"method": "Perturbation theory in r²SCAN+rVV10 by our DFT code, on a shifted 2×2×2 mesh, with the ions' part from the harmonic modes at Γ. One soft mode can dominate that part in a cell.", "known_error": "These weren't themselves checked against measurements. In 356 oxide cells both constants were a median 2% above those of a method in VASP, whose static constant erred by about 25% against measured oxides. That one was 1.6 to 1.8 times too high for five of nine films with much La or Zr, and only 0.4 to 0.6 of the four highest measured constants, those of Nb₂O₅, SrTa₂O₆, LaLuO₃ and a bismuth borate.", "electronic_dielectric_constant": 4.33, "static_dielectric_constant": 13.8, "mean_born_charges_e": {"In": 3.42, "O": -2.09, "Sn": 4.1, "Zn": 2.16}}, "run_times": ["r²SCAN+rVV10 relaxation, perturbation theory with a field and Allen–Feldman sums in our DFT code (102 atoms): 823 s on 16 vCPUs (AMD EPYC)."]}